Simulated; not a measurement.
{"formula": "Rb2Co2RhS4", "space_group": "Fmmm", "property": "relaxed structure and formation energy", "method": {"name": "r²SCAN", "program": "dft", "known_error": "On compounds other than oxides and halides in our tests, it missed measured formation enthalpies by 0.06 eV per atom and volumes by 1.6% on average. Its competing phases and elements may have used any of our builds. Put on one zero, their energies agreed within 0.13 meV per atom in nine of ten, but about one magnetic run in fifty ended in another state."}, "notes": ["A learned potential took the relaxation's first steps, and DFT finished it. No distortion of lower symmetry was looked for, except any that an order of spins or orbitals brings, so the crystal may be unstable against one.", "The hull is built from a list of measured and predicted phases of these elements, in the same method. Most of those were relaxed by a learned potential and then loosely by DFT, which in a few left the potential's cell as it was.", "In our tests the cohesive energies of 22 transition metals missed by 0.4 eV per atom on average, and a compound carries its elements' errors in proportion.", "Our list of phases has no other structure of this formula, so none was compared.", "r²SCAN's large moments can open a gap in a chalcogenide or pnictide of Fe, Co or Ni that is really a metal, as FeSe is, though a real gap may also be over twice as wide.", "r²SCAN can choose the wrong magnetic order, or give one to a crystal that really has none."], "caution": "Some of these results are doubtful; see the notes after them.", "values": {"formation_energy_eV_per_atom": -0.832, "energy_above_hull_meV_per_atom": 8, "cohesive_energy_eV_per_atom": 3.97, "band_gap_eV": 0.66, "gap_is_direct": false, "least_direct_gap_eV": 0.76, "density_g_per_cm3": 4.22, "volume_Å3_per_atom": 22.71, "magnetic_order": "ferromagnetic", "kind_of_order_is_decided_in_this_method": false, "net_moment_μB_per_formula_unit": 3.0, "dimensions_of_bonding": 3, "is_polar": false, "nearest_neighbours_Å": {"Co–S": 2.21, "Rh–S": 2.32, "Rb–S": 3.38}, "neighbours": {"Rb": "8 S (2 at 3.38, 4 at 3.46 and 2 at 3.70 Å), 2 Rh at 3.66 Å and 4 Co at 3.69 Å", "Co": "4 S at 2.21 Å, 2 Co at 2.88 Å and 2 Rh at 2.91 Å [CoS₄ square, angles 85 to 95°]", "Rh": "4 S at 2.32 Å and 4 Co at 2.91 Å [RhS₄ square, angles 81 to 99°]", "S": "2 Co at 2.21 Å, 1 Rh at 2.32 Å and 4 Rb (1 at 3.38, 2 at 3.46 and 1 at 3.70 Å)"}, "shortest_distances_of_other_pairs_Å": {"Rb–Rb": 3.8}, "lowest_mixture_of_other_formulas": [{"formula": "Rb2Co3S4", "space_group": "Ibam", "share_of_atoms": 0.667, "formation_energy_eV_per_atom": -0.843, "structure_is_from": "the Materials Project"}, {"formula": "Rb2Rh3S4", "space_group": "Fmmm", "share_of_atoms": 0.333, "formation_energy_eV_per_atom": -0.835, "structure_is_from": "Alexandria"}], "energy_above_that_mixture_meV_per_atom": 8}, "structure": {"cell": {"a": 5.756, "b": 10.114, "c": 14.04}, "sites": [["Rb", "8i", 0, 0, 0.3385], ["Co", "8e", 0.25, 0.25, 0], ["Rh", "4a", 0, 0, 0], ["S", "16m", 0, 0.1748, 0.1067]], "relaxed_in": "r²SCAN", "before_relaxation": {"source": "a calculated one from the Open Quantum Materials Database", "space_group": "Fmmm", "cell": {"a": 5.756, "b": 10.108, "c": 14.272}, "sites": [["Rb", "8i", 0, 0, 0.342], ["Co", "8e", 0.25, 0.25, 0], ["Rh", "4a", 0, 0, 0], ["S", "16m", 0, 0.1748, 0.1061]]}}, "notes_on_the_results": {"notes": ["Another state ties with parallel spins, which are shown by convention.", "Through its 4 S, Co shares edges with 2 Co and 2 Rh. Through its 4 S, Rh shares edges with 4 Co. That count leaves out Rb.", "The formation energy is relative to bcc Rb, ferromagnetic fcc Co (lower in r²SCAN than its usual form), fcc Rh and orthorhombic S₈.", "The magnetic order is undecided, since the lowest states are too close to rank with confidence.", "The band gap runs from the top of the valence bands at the zone-boundary point k = (0, 1, 0) in the majority spin to the bottom of the conduction bands at the zone-boundary point k = (0, 1, 1) in the other. The least direct gap within one spin lies at the zone-boundary point k = (0, 1, 1). Here k is in the reciprocal axes of the conventional cell."]}, "run_times": {"relaxation_and_ground_state": ["The learned potential PET-OMat, first guess at the structure, which DFT may not use (9 atoms): 6 s on 4 vCPUs (AMD EPYC).", "r²SCAN single point, 14 runs: from 6 s (9 atoms, 48 k-points, spin-polarised) to 47 s (18 atoms, 48 k-points, spin-polarised, light settings) on 4 vCPUs, summing to 3.8 min.", "r²SCAN single point, 3 runs (spin-polarised): from 9 s (18 atoms, 120 k-points) to 53 s (36 atoms, 36 k-points, light settings) on 16 vCPUs, summing to 76 s.", "r²SCAN relaxation (9 atoms, 5×5×5 k-mesh, spin-polarised, 6 steps): 7 s on 16 vCPUs (AMD EPYC).", "r²SCAN single point, 2 runs (spin-polarised, light settings): 17 s (9 atoms, 5×5×5 k-mesh) and 25 s (18 atoms, 50 k-points) on 4 vCPUs (AMD EPYC).", "r²SCAN single point with band energies, 2 runs (9 atoms, 240 k-points, spin-polarised): 6 s (bands at 22 k-points) and 11 s (bands at 144 k-points) on 16 vCPUs (AMD EPYC).", "Together these used 45 vCPU-minutes."]}}